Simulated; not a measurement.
{"material": "amorphous Zr₀.₈Hf₀.₂O₂ on 4H-SiC", "family": "amorphous insulators on GaN and silicon carbide", "design": {"channel": "4H-SiC", "host": "Zr", "guest": "Hf", "share": 0.2, "nitrogen": 0}, "what": "one periodic stack of amorphous Zr₀.₈Hf₀.₂O₂ and 4H-SiC(0001), with two interfaces", "formula": "Hf6Zr24C120H24O72Si120", "method": "Quenched from the melt with the learned potential PET-MAD, and partly relaxed in r²SCAN with the channel's inner planes held. The barriers use this stack's line-up, HSE06 edges for the channel, and dielectric-dependent PBE0 edges for the vibrating glass. The channel is two mirrored halves, whose backs are capped with hydrogen and face each other across a gap.", "check_against_measurements": {"summary": "Barriers for holes were compared with 18 photoemission values from three groups, mostly of simple oxides on GaN. A change of insulator within one group's values was 0.63 eV off, against 1.03 eV for predicting no change, but among the metal oxides alone it was hardly better than predicting no change. Barriers for electrons failed the same check (1.6 eV off, no better than no change), and oxynitrides, the interface's own dipole and the other properties are unchecked.", "properties": {"barrier for holes": {"bar": "missed, with an error in a change of 0.63 eV, where 0.5 was allowed and predicting no change gives 1.03", "least_change_taken_as_resolved": "0.65 eV"}}, "failed": {"barrier for electrons": "an error in a change of 1.63 eV, against a bar of 0.50 and 1.60 for predicting no change"}}, "known_limit": "Against 12 measured cases on GaN and SiC, ten of this method's conduction edges were within about 0.8 eV, as often high as low. MgO's was about 3 eV too low, and that of an oxide of Al and Ti 1.5 eV too high. So a change in the barrier for electrons between insulators was no better than predicting none.", "caveats": ["By our own rule, a cell is partly crystallised if its cations' strongest Bragg peak is over half a perfect crystal's. Glassy ones have 0.15 to 0.4 of it, and some lie between.", "The hybrid's gaps of these glasses can miss those of real films by about 2 eV either way. Silica's is 9.9 eV against a measured 8.9 (Afanas'ev and Stesmans, 2000), and MgO's barriers on GaN are 2.3 eV for holes and 0.1 for electrons, against a measured 1.2 and 2.8 (Supardan and colleagues, 2019)."], "quench_ps": 13.8, "partly_crystallised": false, "strongest_bragg_peak_of_the_cations": 0.398, "barriers_ev": {"electrons": 0.092, "holes": 2.298}, "r2scan_gap_at_one_k_point_ev": 2.663, "largest_force_left_ev_angstrom": 0.081, "structure_from_learned_potential": {"lattice_angstrom": [[9.228, 5.328, 0.0], [-9.228, 5.328, 0.0], [0.0, 0.0, 43.665]], "sites_fractional": [["Si", 0.0003, 0.5008, 0.6289], ["Si", 0.1688, 0.8395, 0.6293], ["Si", 0.0007, 0.0027, 0.6275], ["Si", 0.1708, 0.338, 0.6284], ["Si", 0.3408, 0.6726, 0.6297], ["Si", 0.3374, 0.1723, 0.629], ["Si", 0.5034, 0.5029, 0.6268], ["Si", 0.6708, 0.8385, 0.6272], ["Si", 0.4993, 0.0034, 0.6289], ["Si", 0.6666, 0.3339, 0.6269], ["Si", 0.8361, 0.6669, 0.6269], ["Si", 0.8349, 0.1675, 0.6272], ["C", 0.1693, 0.6701, 0.6158], ["C", 0.3346, 0.0043, 0.6142], ["C", 0.1695, 0.1704, 0.6144], ["C", 0.3355, 0.5037, 0.6137], ["C", 0.5028, 0.8386, 0.6135], ["C", 0.501, 0.335, 0.6127], ["C", 0.6703, 0.6699, 0.6135], ["C", 0.8363, 0.0032, 0.6126], ["C", 0.667, 0.1668, 0.6137], ["C", 0.8353, 0.5007, 0.6129], ["C", 0.0017, 0.8354, 0.6133], ["C", 0.0032, 0.3361, 0.6138], ["Si", 0.1672, 0.6673, 0.5711], ["Si", 0.3335, 0.0007, 0.5705], ["Si", 0.1673, 0.1675, 0.5705], ["Si", 0.3333, 0.5007, 0.5703], ["Si", 0.5001, 0.8344, 0.5703], ["Si", 0.4997, 0.3332, 0.5699], ["Si", 0.6673, 0.6672, 0.57], ["Si", 0.8337, 0.0005, 0.5698], ["Si", 0.6663, 0.166, 0.5702], ["Si", 0.8339, 0.5001, 0.5699], ["Si", 0.0004, 0.8336, 0.5701], ["Si", 0.0008, 0.334, 0.5703], ["C", 0.1667, 0.5, 0.5556], ["C", 0.3333, 0.8333, 0.5556], ["C", 0.1667, 1.0, 0.5556], ["C", 0.3333, 0.3333, 0.5556], ["C", 0.5, 0.6667, 0.5556], ["C", 0.5, 0.1667, 0.5556], ["C", 0.6667, 0.5, 0.5556], ["C", 0.8333, 0.8333, 0.5556], ["C", 0.6667, 1.0, 0.5556], ["C", 0.8333, 0.3333, 0.5556], ["C", 0.0, 0.6667, 0.5556], ["C", 0.0, 0.1667, 0.5556], ["Si", 0.1667, 0.5, 0.5123], ["Si", 0.3333, 0.8333, 0.5123], ["Si", 0.1667, 1.0, 0.5123], ["Si", 0.3333, 0.3333, 0.5123], ["Si", 0.5, 0.6667, 0.5123], ["Si", 0.5, 0.1667, 0.5123], ["Si", 0.6667, 0.5, 0.5123], ["Si", 0.8333, 0.8333, 0.5123], ["Si", 0.6667, 1.0, 0.5123], ["Si", 0.8333, 0.3333, 0.5123], ["Si", 0.0, 0.6667, 0.5123], ["Si", 0.0, 0.1667, 0.5123], ["C", 0.1667, 0.6667, 0.4978], ["C", 0.3333, 0.0, 0.4978], ["C", 0.1667, 0.1667, 0.4978], ["C", 0.3333, 0.5, 0.4978], ["C", 0.5, 0.8333, 0.4978], ["C", 0.5, 0.3333, 0.4978], ["C", 0.6667, 0.6667, 0.4978], ["C", 0.8333, 0.0, 0.4978], ["C", 0.6667, 0.1667, 0.4978], ["C", 0.8333, 0.5, 0.4978], ["C", 0.0, 0.8333, 0.4978], ["C", 0.0, 0.3333, 0.4978], ["Si", 0.1667, 0.6667, 0.4546], ["Si", 0.3333, 0.0, 0.4546], ["Si", 0.1667, 0.1667, 0.4546], ["Si", 0.3333, 0.5, 0.4546], ["Si", 0.5, 0.8333, 0.4546], ["Si", 0.5, 0.3333, 0.4546], ["Si", 0.6667, 0.6667, 0.4546], ["Si", 0.8333, 0.0, 0.4546], ["Si", 0.6667, 0.1667, 0.4546], ["Si", 0.8333, 0.5, 0.4546], ["Si", 0.0, 0.8333, 0.4546], ["Si", 0.0, 0.3333, 0.4546], ["C", 1.0, 0.5, 0.4403], ["C", 0.1667, 0.8333, 0.4403], ["C", 0.0, 0.0, 0.4403], ["C", 0.1667, 0.3333, 0.4403], ["C", 0.3333, 0.6667, 0.4403], ["C", 0.3333, 0.1667, 0.4403], ["C", 0.5, 0.5, 0.4403], ["C", 0.6667, 0.8333, 0.4403], ["C", 0.5, 1.0, 0.4403], ["C", 0.6667, 0.3333, 0.4403], ["C", 0.8333, 0.6667, 0.4403], ["C", 0.8333, 0.1667, 0.4403], ["Si", 1.0, 0.5, 0.3969], ["Si", 0.1667, 0.8333, 0.3969], ["Si", 0.0, 0.0, 0.3969], ["Si", 0.1667, 0.3333, 0.3969], ["Si", 0.3333, 0.6667, 0.3969], ["Si", 0.3333, 0.1667, 0.3969], ["Si", 0.5, 0.5, 0.3969], ["Si", 0.6667, 0.8333, 0.3969], ["Si", 0.5, 1.0, 0.3969], ["Si", 0.6667, 0.3333, 0.3969], ["Si", 0.8333, 0.6667, 0.3969], ["Si", 0.8333, 0.1667, 0.3969], ["C", 0.1667, 0.6667, 0.3825], ["C", 0.3333, 0.0, 0.3825], ["C", 0.1667, 0.1667, 0.3825], ["C", 0.3333, 0.5, 0.3825], ["C", 0.5, 0.8333, 0.3825], ["C", 0.5, 0.3333, 0.3825], ["C", 0.6667, 0.6667, 0.3825], ["C", 0.8333, 0.0, 0.3825], ["C", 0.6667, 0.1667, 0.3825], ["C", 0.8333, 0.5, 0.3825], ["C", 0.0, 0.8333, 0.3825], ["C", 0.0, 0.3333, 0.3825], ["H", 0.1667, 0.6667, 0.358], ["H", 0.3333, 0.0, 0.358], ["H", 0.1667, 0.1667, 0.358], ["H", 0.3333, 0.5, 0.358], ["H", 0.5, 0.8333, 0.358], ["H", 0.5, 0.3333, 0.358], ["H", 0.6667, 0.6667, 0.358], ["H", 0.8333, 0.0, 0.358], ["H", 0.6667, 0.1667, 0.358], ["H", 0.8333, 0.5, 0.358], ["H", 0.0, 0.8333, 0.358], ["H", 0.0, 0.3333, 0.358], ["Si", 0.0015, 0.504, 0.998], ["Si", 0.1663, 0.835, 0.9982], ["Si", 0.0031, 0.0051, 0.9986], ["Si", 0.1672, 0.3382, 0.0012], ["Si", 0.3324, 0.6683, 0.9991], ["Si", 0.3326, 0.1673, 0.0019], ["Si", 0.497, 0.4961, 0.0008], ["Si", 0.6646, 0.8345, 0.0004], ["Si", 0.5031, 0.0025, 0.9986], ["Si", 0.6684, 0.3351, 0.0006], ["Si", 0.8257, 0.6679, 0.9971], ["Si", 0.8344, 0.1687, 0.9992], ["C", 0.1663, 0.6692, 0.0136], ["C", 0.3342, 0.9997, 0.0137], ["C", 0.1663, 0.1691, 0.0148], ["C", 0.334, 0.5029, 0.0146], ["C", 0.4989, 0.8351, 0.0139], ["C", 0.5003, 0.3327, 0.0154], ["C", 0.663, 0.6669, 0.0142], ["C", 0.8346, 0.0017, 0.0133], ["C", 0.6684, 0.1677, 0.014], ["C", 0.8345, 0.5048, 0.0127], ["C", 0.9976, 0.8344, 0.0121], ["C", 0.9979, 0.3357, 0.014], ["Si", 0.1664, 0.6672, 0.057], ["Si", 0.3336, 0.9993, 0.0573], ["Si", 0.1662, 0.1667, 0.0579], ["Si", 0.3337, 0.5009, 0.0577], ["Si", 0.4994, 0.8335, 0.0573], ["Si", 0.5002, 0.3333, 0.0581], ["Si", 0.6662, 0.6667, 0.0574], ["Si", 0.8339, 0.0004, 0.0573], ["Si", 0.6671, 0.1667, 0.0574], ["Si", 0.8341, 0.5015, 0.0568], ["Si", 0.9993, 0.8332, 0.0565], ["Si", 0.9991, 0.3339, 0.0574], ["C", 0.1667, 0.5, 0.072], ["C", 0.3333, 0.8333, 0.072], ["C", 0.1667, 1.0, 0.072], ["C", 0.3333, 0.3333, 0.072], ["C", 0.5, 0.6667, 0.072], ["C", 0.5, 0.1667, 0.072], ["C", 0.6667, 0.5, 0.072], ["C", 0.8333, 0.8333, 0.072], ["C", 0.6667, 1.0, 0.072], ["C", 0.8333, 0.3333, 0.072], ["C", 0.0, 0.6667, 0.072], ["C", 0.0, 0.1667, 0.072], ["Si", 0.1667, 0.5, 0.1153], ["Si", 0.3333, 0.8333, 0.1153], ["Si", 0.1667, 1.0, 0.1153], ["Si", 0.3333, 0.3333, 0.1153], ["Si", 0.5, 0.6667, 0.1153], ["Si", 0.5, 0.1667, 0.1153], ["Si", 0.6667, 0.5, 0.1153], ["Si", 0.8333, 0.8333, 0.1153], ["Si", 0.6667, 1.0, 0.1153], ["Si", 0.8333, 0.3333, 0.1153], ["Si", 0.0, 0.6667, 0.1153], ["Si", 0.0, 0.1667, 0.1153], ["C", 0.1667, 0.6667, 0.1298], ["C", 0.3333, 0.0, 0.1298], ["C", 0.1667, 0.1667, 0.1298], ["C", 0.3333, 0.5, 0.1298], ["C", 0.5, 0.8333, 0.1298], ["C", 0.5, 0.3333, 0.1298], ["C", 0.6667, 0.6667, 0.1298], ["C", 0.8333, 0.0, 0.1298], ["C", 0.6667, 0.1667, 0.1298], ["C", 0.8333, 0.5, 0.1298], ["C", 0.0, 0.8333, 0.1298], ["C", 0.0, 0.3333, 0.1298], ["Si", 0.1667, 0.6667, 0.173], ["Si", 0.3333, 0.0, 0.173], ["Si", 0.1667, 0.1667, 0.173], ["Si", 0.3333, 0.5, 0.173], ["Si", 0.5, 0.8333, 0.173], ["Si", 0.5, 0.3333, 0.173], ["Si", 0.6667, 0.6667, 0.173], ["Si", 0.8333, 0.0, 0.173], ["Si", 0.6667, 0.1667, 0.173], ["Si", 0.8333, 0.5, 0.173], ["Si", 0.0, 0.8333, 0.173], ["Si", 0.0, 0.3333, 0.173], ["C", 1.0, 0.5, 0.1873], ["C", 0.1667, 0.8333, 0.1873], ["C", 0.0, 0.0, 0.1873], ["C", 0.1667, 0.3333, 0.1873], ["C", 0.3333, 0.6667, 0.1873], ["C", 0.3333, 0.1667, 0.1873], ["C", 0.5, 0.5, 0.1873], ["C", 0.6667, 0.8333, 0.1873], ["C", 0.5, 1.0, 0.1873], ["C", 0.6667, 0.3333, 0.1873], ["C", 0.8333, 0.6667, 0.1873], ["C", 0.8333, 0.1667, 0.1873], ["Si", 1.0, 0.5, 0.2306], ["Si", 0.1667, 0.8333, 0.2306], ["Si", 0.0, 0.0, 0.2306], ["Si", 0.1667, 0.3333, 0.2306], ["Si", 0.3333, 0.6667, 0.2306], ["Si", 0.3333, 0.1667, 0.2306], ["Si", 0.5, 0.5, 0.2306], ["Si", 0.6667, 0.8333, 0.2306], ["Si", 0.5, 1.0, 0.2306], ["Si", 0.6667, 0.3333, 0.2306], ["Si", 0.8333, 0.6667, 0.2306], ["Si", 0.8333, 0.1667, 0.2306], ["C", 0.1667, 0.6667, 0.2451], ["C", 0.3333, 0.0, 0.2451], ["C", 0.1667, 0.1667, 0.2451], ["C", 0.3333, 0.5, 0.2451], ["C", 0.5, 0.8333, 0.2451], ["C", 0.5, 0.3333, 0.2451], ["C", 0.6667, 0.6667, 0.2451], ["C", 0.8333, 0.0, 0.2451], ["C", 0.6667, 0.1667, 0.2451], ["C", 0.8333, 0.5, 0.2451], ["C", 0.0, 0.8333, 0.2451], ["C", 0.0, 0.3333, 0.2451], ["H", 0.1667, 0.6667, 0.2696], ["H", 0.3333, 0.0, 0.2696], ["H", 0.1667, 0.1667, 0.2696], ["H", 0.3333, 0.5, 0.2696], ["H", 0.5, 0.8333, 0.2696], ["H", 0.5, 0.3333, 0.2696], ["H", 0.6667, 0.6667, 0.2696], ["H", 0.8333, 0.0, 0.2696], ["H", 0.6667, 0.1667, 0.2696], ["H", 0.8333, 0.5, 0.2696], ["H", 0.0, 0.8333, 0.2696], ["H", 0.0, 0.3333, 0.2696], ["O", 0.1706, 0.6364, 0.7723], ["Zr", 0.9131, 0.1964, 0.8124], ["Zr", 0.667, 0.0013, 0.9309], ["O", 0.6629, 0.3294, 0.9633], ["O", 0.4656, 0.8809, 0.7766], ["O", 0.6745, 0.85, 0.6643], ["Zr", 0.1055, 0.7735, 0.758], ["O", 0.7279, 0.0232, 0.7915], ["O", 0.3972, 0.59, 0.9062], ["Zr", 0.8368, 0.8841, 0.8768], ["O", 0.5359, 0.7188, 0.7256], ["O", 0.9839, 0.4833, 0.6666], ["O", 0.3403, 0.8238, 0.7199], ["O", 0.1186, 0.3918, 0.9051], ["Zr", 0.0309, 0.212, 0.9316], ["O", 0.1615, 0.3454, 0.9642], ["O", 0.2757, 0.4605, 0.8482], ["O", 0.9283, 0.782, 0.8454], ["Zr", 0.3464, 0.0385, 0.7018], ["O", 0.8907, 0.3291, 0.8385], ["Zr", 0.5305, 0.8524, 0.6929], ["O", 0.8558, 0.3578, 0.7176], ["Zr", 0.4545, 0.1065, 0.869], ["O", 0.2771, 0.9421, 0.8558], ["O", 0.4949, 0.4775, 0.9632], ["O", 0.1029, 0.3587, 0.793], ["O", 0.9614, 0.5751, 0.8941], ["O", 0.6584, 0.4587, 0.784], ["Hf", 0.568, 0.8089, 0.8058], ["Zr", 0.4927, 0.3272, 0.8136], ["O", 0.6394, 0.8223, 0.907], ["O", 0.2513, 0.7321, 0.895], ["O", 0.9948, 0.9946, 0.6649], ["O", 0.5295, 0.4428, 0.9076], ["O", 0.6679, 0.0221, 0.7294], ["O", 0.1676, 0.8471, 0.9605], ["O", 0.2577, 0.4509, 0.7293], ["O", 0.5253, 0.0092, 0.9609], ["O", 0.3447, 0.1833, 0.6672], ["O", 0.5001, 0.4968, 0.6638], ["Zr", 0.852, 0.4638, 0.8098], ["Zr", 0.7524, 0.4849, 0.8864], ["O", 0.3299, 0.1648, 0.9642], ["Zr", 0.3155, 0.3883, 0.8862], ["O", 0.9144, 0.6724, 0.7835], ["Zr", 0.6243, 0.6496, 0.9334], ["Zr", 0.7404, 0.6278, 0.7526], ["O", 0.4087, 0.2782, 0.8577], ["O", 0.1388, 0.9227, 0.7883], ["O", 0.6463, 0.8103, 0.8488], ["Zr", 0.9538, 0.8882, 0.8061], ["O", 0.7089, 0.4535, 0.8417], ["Zr", 0.1739, 0.5771, 0.9286], ["Hf", 0.1695, 0.9973, 0.9322], ["O", 0.4115, 0.6129, 0.7883], ["Zr", 0.3574, 0.3844, 0.6958], ["O", 0.016, 0.5113, 0.9606], ["Zr", 0.5915, 0.101, 0.7692], ["Hf", 0.7901, 0.4729, 0.6951], ["O", 0.1505, 0.9259, 0.7233], ["Zr", 0.8216, 0.9935, 0.747], ["O", 0.7937, 0.6678, 0.9601], ["Hf", 0.2195, 0.558, 0.8161], ["O", 0.3679, 0.6882, 0.6665], ["O", 0.8371, 0.1582, 0.9604], ["O", 0.4859, 0.002, 0.6674], ["O", 0.3258, 0.665, 0.9616], ["O", 0.8429, 0.8409, 0.7256], ["O", 0.6648, 0.3355, 0.6638], ["O", 0.0406, 0.8913, 0.8974], ["Zr", 0.0942, 0.758, 0.8677], ["O", 0.0676, 0.6131, 0.8303], ["O", 0.988, 0.1761, 0.7263], ["O", 0.1663, 0.86, 0.6667], ["O", 0.6593, 0.8369, 0.9622], ["O", 0.6327, 0.4866, 0.7191], ["O", 0.5448, 0.9855, 0.89], ["O", 0.0239, 0.0279, 0.9603], ["O", 0.9254, 0.6544, 0.7253], ["Zr", 0.1777, 0.2587, 0.7585], ["O", 0.7424, 0.7925, 0.7828], ["O", 0.3268, 0.2845, 0.7881], ["O", 0.639, 0.2759, 0.9003], ["O", 0.799, 0.2871, 0.7831], ["O", 0.521, 0.1584, 0.8139], ["O", 0.3684, 0.0899, 0.9114], ["O", 0.9261, 0.0287, 0.8379], ["O", 0.7556, 0.676, 0.8963], ["O", 0.1949, 0.1972, 0.9112], ["Hf", 0.977, 0.3067, 0.6937], ["O", 0.8419, 0.1694, 0.6646], ["O", 0.865, 0.0612, 0.9044], ["Zr", 0.3531, 0.673, 0.7472], ["Zr", 0.9835, 0.8419, 0.6924], ["O", 0.9962, 0.0776, 0.7789], ["O", 0.1752, 0.3437, 0.6674], ["O", 0.8476, 0.6613, 0.6652], ["Hf", 0.5029, 0.28, 0.9353], ["Zr", 0.4565, 0.771, 0.8785], ["O", 0.4839, 0.1292, 0.7355], ["O", 0.3876, 0.7532, 0.8344], ["O", 0.2862, 0.2166, 0.7234]]}, "structure_after_r2scan": {"lattice_angstrom": [[9.228, 5.328, 0.0], [-9.228, 5.328, 0.0], [0.0, 0.0, 43.665]], "sites_fractional": [["Si", 0.9995, 0.4956, 0.6289], ["Si", 0.1678, 0.8368, 0.6292], ["Si", 0.9978, 0.9973, 0.6278], ["Si", 0.1705, 0.3343, 0.6281], ["Si", 0.3339, 0.6653, 0.6281], ["Si", 0.3362, 0.1687, 0.6278], ["Si", 0.5026, 0.4995, 0.626], ["Si", 0.6656, 0.8332, 0.628], ["Si", 0.4962, 0.9968, 0.6298], ["Si", 0.6653, 0.3297, 0.6271], ["Si", 0.8353, 0.6625, 0.627], ["Si", 0.8359, 0.1648, 0.6282], ["C", 0.1658, 0.6667, 0.6153], ["C", 0.3341, 0.0006, 0.6141], ["C", 0.1668, 0.1657, 0.6144], ["C", 0.3343, 0.4996, 0.6131], ["C", 0.499, 0.8332, 0.6136], ["C", 0.501, 0.3323, 0.6124], ["C", 0.6699, 0.6678, 0.6138], ["C", 0.8328, 0.9983, 0.6135], ["C", 0.6658, 0.162, 0.6147], ["C", 0.834, 0.4965, 0.6131], ["C", 0.0004, 0.8319, 0.6134], ["C", 0.0027, 0.3324, 0.6137], ["Si", 0.1662, 0.6667, 0.5709], ["Si", 0.3336, 0.9999, 0.5704], ["Si", 0.1665, 0.1665, 0.5704], ["Si", 0.333, 0.4998, 0.5699], ["Si", 0.4998, 0.8338, 0.5703], ["Si", 0.5, 0.3328, 0.5697], ["Si", 0.6676, 0.6672, 0.5701], ["Si", 0.833, 0.9996, 0.5702], ["Si", 0.666, 0.165, 0.5706], ["Si", 0.8337, 0.4993, 0.57], ["Si", 0.0002, 0.833, 0.5701], ["Si", 0.0007, 0.3333, 0.5703], ["C", 0.1667, 0.5, 0.5556], ["C", 0.3333, 0.8333, 0.5556], ["C", 0.1667, 1.0, 0.5556], ["C", 0.3333, 0.3333, 0.5556], ["C", 0.5, 0.6667, 0.5556], ["C", 0.5, 0.1667, 0.5556], ["C", 0.6667, 0.5, 0.5556], ["C", 0.8333, 0.8333, 0.5556], ["C", 0.6667, 1.0, 0.5556], ["C", 0.8333, 0.3333, 0.5556], ["C", 0.0, 0.6667, 0.5556], ["C", 0.0, 0.1667, 0.5556], ["Si", 0.1667, 0.5, 0.5123], ["Si", 0.3333, 0.8333, 0.5123], ["Si", 0.1667, 1.0, 0.5123], ["Si", 0.3333, 0.3333, 0.5123], ["Si", 0.5, 0.6667, 0.5123], ["Si", 0.5, 0.1667, 0.5123], ["Si", 0.6667, 0.5, 0.5123], ["Si", 0.8333, 0.8333, 0.5123], ["Si", 0.6667, 1.0, 0.5123], ["Si", 0.8333, 0.3333, 0.5123], ["Si", 0.0, 0.6667, 0.5123], ["Si", 0.0, 0.1667, 0.5123], ["C", 0.1667, 0.6667, 0.4978], ["C", 0.3333, 0.0, 0.4978], ["C", 0.1667, 0.1667, 0.4978], ["C", 0.3333, 0.5, 0.4978], ["C", 0.5, 0.8333, 0.4978], ["C", 0.5, 0.3333, 0.4978], ["C", 0.6667, 0.6667, 0.4978], ["C", 0.8333, 0.0, 0.4978], ["C", 0.6667, 0.1667, 0.4978], ["C", 0.8333, 0.5, 0.4978], ["C", 0.0, 0.8333, 0.4978], ["C", 0.0, 0.3333, 0.4978], ["Si", 0.1667, 0.6667, 0.4546], ["Si", 0.3333, 0.0, 0.4546], ["Si", 0.1667, 0.1667, 0.4546], ["Si", 0.3333, 0.5, 0.4546], ["Si", 0.5, 0.8333, 0.4546], ["Si", 0.5, 0.3333, 0.4546], ["Si", 0.6667, 0.6667, 0.4546], ["Si", 0.8333, 0.0, 0.4546], ["Si", 0.6667, 0.1667, 0.4546], ["Si", 0.8333, 0.5, 0.4546], ["Si", 0.0, 0.8333, 0.4546], ["Si", 0.0, 0.3333, 0.4546], ["C", 1.0, 0.5, 0.4403], ["C", 0.1667, 0.8333, 0.4403], ["C", 0.0, 0.0, 0.4403], ["C", 0.1667, 0.3333, 0.4403], ["C", 0.3333, 0.6667, 0.4403], ["C", 0.3333, 0.1667, 0.4403], ["C", 0.5, 0.5, 0.4403], ["C", 0.6667, 0.8333, 0.4403], ["C", 0.5, 1.0, 0.4403], ["C", 0.6667, 0.3333, 0.4403], ["C", 0.8333, 0.6667, 0.4403], ["C", 0.8333, 0.1667, 0.4403], ["Si", 1.0, 0.5, 0.3969], ["Si", 0.1667, 0.8333, 0.3969], ["Si", 0.0, 0.0, 0.3969], ["Si", 0.1667, 0.3333, 0.3969], ["Si", 0.3333, 0.6667, 0.3969], ["Si", 0.3333, 0.1667, 0.3969], ["Si", 0.5, 0.5, 0.3969], ["Si", 0.6667, 0.8333, 0.3969], ["Si", 0.5, 1.0, 0.3969], ["Si", 0.6667, 0.3333, 0.3969], ["Si", 0.8333, 0.6667, 0.3969], ["Si", 0.8333, 0.1667, 0.3969], ["C", 0.1667, 0.6667, 0.3825], ["C", 0.3333, 0.0, 0.3825], ["C", 0.1667, 0.1667, 0.3825], ["C", 0.3333, 0.5, 0.3825], ["C", 0.5, 0.8333, 0.3825], ["C", 0.5, 0.3333, 0.3825], ["C", 0.6667, 0.6667, 0.3825], ["C", 0.8333, 0.0, 0.3825], ["C", 0.6667, 0.1667, 0.3825], ["C", 0.8333, 0.5, 0.3825], ["C", 0.0, 0.8333, 0.3825], ["C", 0.0, 0.3333, 0.3825], ["H", 0.1667, 0.6667, 0.358], ["H", 0.3333, 0.0, 0.358], ["H", 0.1667, 0.1667, 0.358], ["H", 0.3333, 0.5, 0.358], ["H", 0.5, 0.8333, 0.358], ["H", 0.5, 0.3333, 0.358], ["H", 0.6667, 0.6667, 0.358], ["H", 0.8333, 0.0, 0.358], ["H", 0.6667, 0.1667, 0.358], ["H", 0.8333, 0.5, 0.358], ["H", 0.0, 0.8333, 0.358], ["H", 0.0, 0.3333, 0.358], ["Si", 0.0006, 0.5021, 0.9987], ["Si", 0.1654, 0.8324, 0.9992], ["Si", 0.0021, 0.0021, 0.9991], ["Si", 0.1659, 0.3374, 0.0004], ["Si", 0.3326, 0.6674, 0.9996], ["Si", 0.3325, 0.1664, 0.0007], ["Si", 0.4951, 0.4983, 0.0017], ["Si", 0.664, 0.8322, 0.0], ["Si", 0.503, 0.0036, 0.9983], ["Si", 0.6691, 0.3365, 0.0009], ["Si", 0.8256, 0.666, 0.9979], ["Si", 0.8325, 0.1651, 0.9986], ["C", 0.1662, 0.6676, 0.0139], ["C", 0.3341, 0.9994, 0.0136], ["C", 0.1667, 0.169, 0.0139], ["C", 0.3307, 0.5012, 0.0152], ["C", 0.4993, 0.8358, 0.0133], ["C", 0.4994, 0.3325, 0.0149], ["C", 0.6634, 0.6668, 0.0148], ["C", 0.8337, 0.9996, 0.0132], ["C", 0.6683, 0.1675, 0.0138], ["C", 0.8349, 0.5042, 0.0133], ["C", 0.9973, 0.8329, 0.0127], ["C", 0.9965, 0.3328, 0.0136], ["Si", 0.1664, 0.6667, 0.0572], ["Si", 0.3339, 0.9995, 0.0572], ["Si", 0.1666, 0.1671, 0.0575], ["Si", 0.3325, 0.5002, 0.0579], ["Si", 0.4995, 0.8338, 0.0572], ["Si", 0.4997, 0.3329, 0.0579], ["Si", 0.6664, 0.6669, 0.0577], ["Si", 0.8336, 0.9999, 0.0572], ["Si", 0.6671, 0.1664, 0.0573], ["Si", 0.8341, 0.5013, 0.0571], ["Si", 0.999, 0.8328, 0.0568], ["Si", 0.9988, 0.333, 0.0572], ["C", 0.1667, 0.5, 0.072], ["C", 0.3333, 0.8333, 0.072], ["C", 0.1667, 1.0, 0.072], ["C", 0.3333, 0.3333, 0.072], ["C", 0.5, 0.6667, 0.072], ["C", 0.5, 0.1667, 0.072], ["C", 0.6667, 0.5, 0.072], ["C", 0.8333, 0.8333, 0.072], ["C", 0.6667, 1.0, 0.072], ["C", 0.8333, 0.3333, 0.072], ["C", 0.0, 0.6667, 0.072], ["C", 0.0, 0.1667, 0.072], ["Si", 0.1667, 0.5, 0.1153], ["Si", 0.3333, 0.8333, 0.1153], ["Si", 0.1667, 1.0, 0.1153], ["Si", 0.3333, 0.3333, 0.1153], ["Si", 0.5, 0.6667, 0.1153], ["Si", 0.5, 0.1667, 0.1153], ["Si", 0.6667, 0.5, 0.1153], ["Si", 0.8333, 0.8333, 0.1153], ["Si", 0.6667, 1.0, 0.1153], ["Si", 0.8333, 0.3333, 0.1153], ["Si", 0.0, 0.6667, 0.1153], ["Si", 0.0, 0.1667, 0.1153], ["C", 0.1667, 0.6667, 0.1298], ["C", 0.3333, 0.0, 0.1298], ["C", 0.1667, 0.1667, 0.1298], ["C", 0.3333, 0.5, 0.1298], ["C", 0.5, 0.8333, 0.1298], ["C", 0.5, 0.3333, 0.1298], ["C", 0.6667, 0.6667, 0.1298], ["C", 0.8333, 0.0, 0.1298], ["C", 0.6667, 0.1667, 0.1298], ["C", 0.8333, 0.5, 0.1298], ["C", 0.0, 0.8333, 0.1298], ["C", 0.0, 0.3333, 0.1298], ["Si", 0.1667, 0.6667, 0.173], ["Si", 0.3333, 0.0, 0.173], ["Si", 0.1667, 0.1667, 0.173], ["Si", 0.3333, 0.5, 0.173], ["Si", 0.5, 0.8333, 0.173], ["Si", 0.5, 0.3333, 0.173], ["Si", 0.6667, 0.6667, 0.173], ["Si", 0.8333, 0.0, 0.173], ["Si", 0.6667, 0.1667, 0.173], ["Si", 0.8333, 0.5, 0.173], ["Si", 0.0, 0.8333, 0.173], ["Si", 0.0, 0.3333, 0.173], ["C", 1.0, 0.5, 0.1873], ["C", 0.1667, 0.8333, 0.1873], ["C", 0.0, 0.0, 0.1873], ["C", 0.1667, 0.3333, 0.1873], ["C", 0.3333, 0.6667, 0.1873], ["C", 0.3333, 0.1667, 0.1873], ["C", 0.5, 0.5, 0.1873], ["C", 0.6667, 0.8333, 0.1873], ["C", 0.5, 1.0, 0.1873], ["C", 0.6667, 0.3333, 0.1873], ["C", 0.8333, 0.6667, 0.1873], ["C", 0.8333, 0.1667, 0.1873], ["Si", 1.0, 0.5, 0.2306], ["Si", 0.1667, 0.8333, 0.2306], ["Si", 0.0, 0.0, 0.2306], ["Si", 0.1667, 0.3333, 0.2306], ["Si", 0.3333, 0.6667, 0.2306], ["Si", 0.3333, 0.1667, 0.2306], ["Si", 0.5, 0.5, 0.2306], ["Si", 0.6667, 0.8333, 0.2306], ["Si", 0.5, 1.0, 0.2306], ["Si", 0.6667, 0.3333, 0.2306], ["Si", 0.8333, 0.6667, 0.2306], ["Si", 0.8333, 0.1667, 0.2306], ["C", 0.1667, 0.6667, 0.2451], ["C", 0.3333, 0.0, 0.2451], ["C", 0.1667, 0.1667, 0.2451], ["C", 0.3333, 0.5, 0.2451], ["C", 0.5, 0.8333, 0.2451], ["C", 0.5, 0.3333, 0.2451], ["C", 0.6667, 0.6667, 0.2451], ["C", 0.8333, 0.0, 0.2451], ["C", 0.6667, 0.1667, 0.2451], ["C", 0.8333, 0.5, 0.2451], ["C", 0.0, 0.8333, 0.2451], ["C", 0.0, 0.3333, 0.2451], ["H", 0.1667, 0.6667, 0.2696], ["H", 0.3333, 0.0, 0.2696], ["H", 0.1667, 0.1667, 0.2696], ["H", 0.3333, 0.5, 0.2696], ["H", 0.5, 0.8333, 0.2696], ["H", 0.5, 0.3333, 0.2696], ["H", 0.6667, 0.6667, 0.2696], ["H", 0.8333, 0.0, 0.2696], ["H", 0.6667, 0.1667, 0.2696], ["H", 0.8333, 0.5, 0.2696], ["H", 0.0, 0.8333, 0.2696], ["H", 0.0, 0.3333, 0.2696], ["O", 0.1427, 0.5816, 0.7762], ["Zr", 0.9151, 0.1573, 0.8089], ["Zr", 0.6633, 0.9768, 0.9292], ["O", 0.6677, 0.3347, 0.9638], ["O", 0.444, 0.8379, 0.7797], ["O", 0.653, 0.8364, 0.6656], ["Zr", 0.1194, 0.7487, 0.7552], ["O", 0.715, 0.9806, 0.7902], ["O", 0.4028, 0.5512, 0.9062], ["Zr", 0.8268, 0.8465, 0.876], ["O", 0.4637, 0.6222, 0.7176], ["O", 0.9866, 0.4751, 0.6667], ["O", 0.2894, 0.7554, 0.7268], ["O", 0.1142, 0.365, 0.905], ["Zr", 0.0197, 0.1897, 0.9312], ["O", 0.1568, 0.3447, 0.9628], ["O", 0.2747, 0.4142, 0.8492], ["O", 0.918, 0.7488, 0.8454], ["Zr", 0.341, 0.0505, 0.7006], ["O", 0.969, 0.3369, 0.8325], ["Zr", 0.4971, 0.8141, 0.6931], ["O", 0.8685, 0.3458, 0.7187], ["Zr", 0.4369, 0.0581, 0.8676], ["O", 0.2575, 0.9003, 0.8551], ["O", 0.4841, 0.4934, 0.9649], ["O", 0.1129, 0.3131, 0.7896], ["O", 0.9357, 0.5333, 0.8946], ["O", 0.6562, 0.4271, 0.785], ["Hf", 0.5513, 0.7619, 0.8056], ["Zr", 0.4867, 0.2893, 0.8124], ["O", 0.6373, 0.7932, 0.9068], ["O", 0.2373, 0.684, 0.8953], ["O", 0.9888, 0.9827, 0.6653], ["O", 0.5265, 0.3869, 0.913], ["O", 0.6314, 0.9497, 0.7303], ["O", 0.1637, 0.8384, 0.9617], ["O", 0.1998, 0.3989, 0.7284], ["O", 0.525, 0.0224, 0.9595], ["O", 0.3459, 0.1795, 0.6655], ["O", 0.5028, 0.4956, 0.663], ["Zr", 0.8602, 0.4418, 0.8085], ["Zr", 0.7303, 0.4358, 0.8866], ["O", 0.3307, 0.1547, 0.9627], ["Zr", 0.318, 0.3478, 0.8875], ["O", 0.9166, 0.6381, 0.7828], ["Zr", 0.6217, 0.6197, 0.9336], ["Zr", 0.7456, 0.5962, 0.753], ["O", 0.4178, 0.2485, 0.858], ["O", 0.1341, 0.8896, 0.7865], ["O", 0.6332, 0.7722, 0.8483], ["Zr", 0.9495, 0.8487, 0.8055], ["O", 0.7154, 0.3995, 0.8414], ["Zr", 0.1734, 0.5432, 0.9322], ["Hf", 0.1562, 0.9744, 0.9319], ["O", 0.4074, 0.5679, 0.7872], ["Zr", 0.3696, 0.4108, 0.6966], ["O", 0.0148, 0.5064, 0.9612], ["Zr", 0.5685, 0.0509, 0.7715], ["Hf", 0.8083, 0.4609, 0.6938], ["O", 0.1495, 0.9282, 0.7237], ["Zr", 0.8062, 0.9529, 0.7461], ["O", 0.7949, 0.6617, 0.9608], ["Hf", 0.1863, 0.4966, 0.8199], ["O", 0.343, 0.6677, 0.6653], ["O", 0.8319, 0.1465, 0.9598], ["O", 0.4742, 0.9813, 0.6688], ["O", 0.3292, 0.6629, 0.9621], ["O", 0.8182, 0.7979, 0.7244], ["O", 0.6661, 0.3284, 0.6642], ["O", 0.0186, 0.8557, 0.8988], ["Zr", 0.0781, 0.7159, 0.87], ["O", 0.0604, 0.5942, 0.8327], ["O", 0.9709, 0.1297, 0.7251], ["O", 0.1672, 0.8589, 0.6671], ["O", 0.6563, 0.83, 0.9619], ["O", 0.6475, 0.467, 0.7188], ["O", 0.5243, 0.9377, 0.8889], ["O", 0.0207, 0.0186, 0.9606], ["O", 0.9416, 0.6443, 0.7244], ["Zr", 0.1695, 0.2096, 0.7566], ["O", 0.7349, 0.7533, 0.7825], ["O", 0.3213, 0.2324, 0.786], ["O", 0.6387, 0.2183, 0.9001], ["O", 0.7892, 0.2441, 0.7873], ["O", 0.5044, 0.1129, 0.8136], ["O", 0.3472, 0.0454, 0.9094], ["O", 0.916, 0.993, 0.8369], ["O", 0.7315, 0.6291, 0.8927], ["O", 0.176, 0.1621, 0.9101], ["Hf", 0.9925, 0.293, 0.6963], ["O", 0.8541, 0.1685, 0.6654], ["O", 0.853, 0.0373, 0.9043], ["Zr", 0.313, 0.6036, 0.75], ["Zr", 0.9817, 0.8322, 0.6925], ["O", 0.985, 0.036, 0.7781], ["O", 0.181, 0.3429, 0.667], ["O", 0.8502, 0.6538, 0.6652], ["Hf", 0.5113, 0.2099, 0.9361], ["Zr", 0.4447, 0.7241, 0.8781], ["O", 0.4711, 0.0844, 0.7362], ["O", 0.3685, 0.6958, 0.8347], ["O", 0.3121, 0.2277, 0.7211]]}, "definitions": "The barrier for holes is the channel's valence edge less the insulator's, and that for electrons is the insulator's conduction edge less the channel's. By our own rule, the glass's valence edge passes over one filled level for every 20 anions, which in oxides usually puts it 0.2 to 0.7 eV under the highest, and with nitrogen can put it further. Its conduction edge passes over up to as many empty levels that are spread over fewer than ten atoms.", "run_times": ["r²SCAN and HSE06 on the channel's crystal (8 atoms): 8 s on 16 vCPUs (Intel Xeon).", "melt, quench and vibrations of the glass with PET-MAD, 6 runs (105 atoms): 776 to 2,480 s each on 4 vCPUs (AMD EPYC, Intel Xeon).", "r²SCAN relaxation of the glass in the DFT code, 6 runs (105 atoms): 126 to 591 s each on 16 vCPUs (AMD EPYC, Intel Xeon).", "levels of the glass in the DFT code, once with HSE06 and twice with dielectric-dependent PBE0, 6 runs (105 atoms): 230 to 538 s each on 16 vCPUs (AMD EPYC, Intel Xeon).", "melt and quench of the insulator on the channel with PET-MAD, 10 runs (270 atoms): 775 to 1,828 s each on 16 vCPUs (AMD EPYC, Intel Xeon).", "r²SCAN relaxation of the stack in the DFT code, 10 runs (366 atoms): 192 to 492 s each on 16 vCPUs (AMD EPYC, Intel Xeon)."]}